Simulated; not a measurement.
{"material": "amorphous Si₀.₉Hf₀.₁O₂ on SiGe", "family": "amorphous insulators on silicon, germanium and other cubic channels", "design": {"channel": "SiGe", "host": "Si", "guest": "Hf", "share": 0.1, "nitrogen": 0}, "what": "one cell of amorphous Si₀.₉Hf₀.₁O₂", "formula": "Hf4O76Si34", "method": "Quenched from the melt with the learned potential PET-MAD, which also gave the vibrations, and relaxed with its cell in r²SCAN (our DFT code). The gap with vibrations is from one snapshot, so its difference from the gap at rest is noisy. A gap is at Γ. It passes over one filled level for every 20 anions, and up to as many empty ones that are spread over fewer than ten atoms. The optical permittivity is from r²SCAN in VASP.", "check_against_measurements": {"summary": "This method failed its check, against internal photoemission from one group on 12 channels and photoemission from seven groups on silicon. Between channels, a change in the insulator's conduction edge over the channel's valence edge was 0.68 eV off (root mean square), where 0.5 was allowed and predicting no change gives 0.70. A change of insulator was 0.69 eV off for electrons, against 0.64, and 0.87 for holes, against 0.92. Without silica, both were about twice as far off as predicting no change. Against internal photoemission, the conduction edges of insulators other than silica lay 0.5 eV too low on silicon, on average, and 0.5 eV too high on germanium. Barriers for holes were 0.7 eV too high on average, and Al₂O₃'s and HfO₂'s on silicon 0.9 to 2.3 eV too high. Nine of the alloy channels weren't compared, SiGe among them. The channel's gap, which the barrier for electrons subtracts, is unchecked, as are the density, the permittivity and the bonds.", "properties": {}}, "caveats": ["By our own rule, a cell is partly crystallised if its cations' strongest Bragg peak is over half a perfect crystal's. Glassy ones have 0.15 to 0.4 of it, and some lie between.", "The hybrid's gaps of these glasses can miss those of real films by about 2 eV either way. Silica's is 9.9 eV against a measured 8.9 (Afanas'ev and Stesmans, 2000)."], "quench_ps": 13.8, "partly_crystallised": false, "density_g_cm3": 2.445, "optical_permittivity_zz": 2.069, "gap_ev": {"r2scan": 6.332, "hse06": 7.412, "dielectric_dependent_pbe0": 10.627, "dielectric_dependent_pbe0_with_vibrations": 9.43}, "cations": {"Hf": {"anions_around": 4.75, "median_bond_angstrom": 1.968}, "Si": {"anions_around": 3.971, "median_bond_angstrom": 1.621}}, "largest_force_left_ev_angstrom": 0.038, "structure_from_learned_potential": {"lattice_angstrom": [[12.488, 0.0, 0.0], [0.0, 12.488, 0.0], [0.0, 0.0, 12.488]], "sites_fractional": [["O", 0.7839, 0.8969, 0.6844], ["O", 0.2544, 0.1163, 0.6999], ["O", 0.8952, 0.439, 0.5029], ["O", 0.2878, 0.9523, 0.2953], ["Si", 0.3555, 0.5678, 0.8049], ["Si", 0.0338, 0.946, 0.5677], ["Si", 0.8234, 0.2178, 0.7516], ["Si", 0.1227, 0.5076, 0.2706], ["O", 0.9643, 0.3306, 0.0578], ["O", 0.0146, 0.4062, 0.6691], ["O", 0.1998, 0.9986, 0.8604], ["Si", 0.8219, 0.0117, 0.4452], ["O", 0.9332, 0.9608, 0.4879], ["O", 0.1342, 0.2448, 0.5896], ["O", 0.5289, 0.2474, 0.9435], ["Si", 0.8953, 0.8916, 0.7516], ["Si", 0.5758, 0.5776, 0.8707], ["O", 0.0011, 0.6281, 0.5001], ["O", 0.8835, 0.1402, 0.1483], ["Si", 0.4822, 0.9603, 0.6825], ["O", 0.0461, 0.0616, 0.2656], ["Si", 0.918, 0.0685, 0.2466], ["O", 0.1929, 0.0057, 0.0666], ["Si", 0.4296, 0.1088, 0.5028], ["O", 0.3595, 0.5575, 0.4932], ["O", 0.4013, 0.9903, 0.7784], ["Si", 0.2908, 0.6014, 0.3924], ["O", 0.6082, 0.6438, 0.9787], ["O", 0.3406, 0.3519, 0.9158], ["O", 0.6724, 0.9827, 0.1931], ["O", 0.3463, 0.1497, 0.8901], ["O", 0.9528, 0.7774, 0.7861], ["O", 0.8742, 0.9215, 0.8795], ["Si", 0.0516, 0.423, 0.0604], ["O", 0.6492, 0.4783, 0.835], ["O", 0.939, 0.6869, 0.1875], ["O", 0.4521, 0.2721, 0.7509], ["O", 0.5953, 0.3816, 0.6453], ["O", 0.8554, 0.1023, 0.358], ["Si", 0.0812, 0.726, 0.4665], ["Si", 0.7599, 0.9061, 0.2545], ["Si", 0.4921, 0.3028, 0.6307], ["O", 0.9077, 0.7244, 0.9866], ["O", 0.4664, 0.7184, 0.1205], ["O", 0.9958, 0.5393, 0.0394], ["O", 0.4012, 0.36, 0.5587], ["O", 0.452, 0.5403, 0.8885], ["O", 0.7453, 0.2236, 0.9951], ["Si", 0.9085, 0.6283, 0.0736], ["O", 0.4991, 0.816, 0.306], ["Si", 0.4158, 0.2564, 0.8735], ["Si", 0.2254, 0.4017, 0.879], ["O", 0.2296, 0.4967, 0.3428], ["O", 0.5698, 0.6644, 0.7736], ["O", 0.0297, 0.088, 0.9687], ["O", 0.1179, 0.4252, 0.1724], ["O", 0.8279, 0.5874, 0.3722], ["Si", 0.5924, 0.9686, 0.0915], ["Hf", 0.9151, 0.1949, 0.0016], ["O", 0.7939, 0.5788, 0.1073], ["Si", 0.4723, 0.7509, 0.7863], ["Si", 0.0521, 0.7307, 0.2333], ["O", 0.4921, 0.8326, 0.6902], ["Si", 0.1337, 0.3577, 0.6546], ["O", 0.8789, 0.9444, 0.2207], ["O", 0.126, 0.0355, 0.5488], ["O", 0.434, 0.9955, 0.5686], ["Si", 0.1174, 0.9943, 0.9614], ["O", 0.472, 0.0817, 0.3848], ["O", 0.1873, 0.3399, 0.7717], ["O", 0.5845, 0.6213, 0.2671], ["Si", 0.2975, 0.0619, 0.8079], ["Si", 0.7254, 0.0123, 0.6639], ["O", 0.9863, 0.96, 0.6881], ["O", 0.8638, 0.2647, 0.6355], ["Hf", 0.7418, 0.6321, 0.2479], ["O", 0.6118, 0.0573, 0.996], ["O", 0.7394, 0.7837, 0.2274], ["O", 0.2066, 0.4436, 0.5888], ["O", 0.6133, 0.8508, 0.0438], ["Si", 0.334, 0.4679, 0.5817], ["Si", 0.6324, 0.1803, 0.9731], ["Si", 0.2029, 0.1344, 0.5832], ["Hf", 0.4406, 0.9603, 0.2887], ["Si", 0.6873, 0.4023, 0.7365], ["Si", 0.4813, 0.699, 0.2512], ["O", 0.4723, 0.7909, 0.9109], ["O", 0.4743, 0.99, 0.1379], ["O", 0.38, 0.5032, 0.6967], ["O", 0.7486, 0.9235, 0.3829], ["Si", 0.9332, 0.5393, 0.4301], ["O", 0.7975, 0.4522, 0.6877], ["O", 0.1022, 0.828, 0.1695], ["Si", 0.9535, 0.8191, 0.913], ["O", 0.2439, 0.5285, 0.8549], ["O", 0.3717, 0.6513, 0.3042], ["O", 0.7848, 0.0948, 0.7431], ["O", 0.5093, 0.1921, 0.5649], ["O", 0.7127, 0.2834, 0.7832], ["Hf", 0.1574, 0.9664, 0.2108], ["O", 0.0812, 0.8255, 0.5496], ["O", 0.1381, 0.3935, 0.9699], ["O", 0.356, 0.6934, 0.774], ["O", 0.7463, 0.052, 0.5425], ["Si", 0.5379, 0.7488, 0.016], ["O", 0.3038, 0.1453, 0.5009], ["O", 0.0145, 0.4929, 0.3398], ["Si", 0.8941, 0.3915, 0.6223], ["O", 0.1322, 0.6295, 0.2256], ["O", 0.9091, 0.2308, 0.8433], ["O", 0.2029, 0.6851, 0.4423], ["O", 0.0627, 0.8743, 0.9551], ["O", 0.6008, 0.0105, 0.697], ["O", 0.0335, 0.7721, 0.3546]]}, "structure_after_r2scan": {"lattice_angstrom": [[12.198, 0.127, 0.244], [0.127, 12.674, -0.129], [0.244, -0.129, 12.681]], "sites_fractional": [["O", 0.7869, 0.9007, 0.6882], ["O", 0.2442, 0.1093, 0.7005], ["O", 0.901, 0.4351, 0.5029], ["O", 0.2861, 0.9634, 0.298], ["Si", 0.3513, 0.576, 0.797], ["Si", 0.0354, 0.9451, 0.5631], ["Si", 0.8334, 0.2197, 0.7554], ["Si", 0.1254, 0.5068, 0.2628], ["O", 0.9589, 0.337, 0.0562], ["O", 0.0184, 0.4087, 0.6686], ["O", 0.1902, 0.9985, 0.8614], ["Si", 0.821, 0.017, 0.4481], ["O", 0.9349, 0.9646, 0.4861], ["O", 0.1377, 0.2429, 0.5893], ["O", 0.5202, 0.2293, 0.9371], ["Si", 0.8992, 0.8922, 0.7527], ["Si", 0.5729, 0.5794, 0.8673], ["O", 0.9939, 0.6263, 0.5037], ["O", 0.8755, 0.1546, 0.1556], ["Si", 0.4872, 0.9647, 0.6935], ["O", 0.0416, 0.0654, 0.2592], ["Si", 0.9105, 0.0778, 0.2461], ["O", 0.1926, 0.0007, 0.0652], ["Si", 0.442, 0.1012, 0.5077], ["O", 0.3639, 0.5451, 0.4806], ["O", 0.3993, 0.9989, 0.786], ["Si", 0.2922, 0.5911, 0.3865], ["O", 0.6064, 0.6413, 0.9747], ["O", 0.3452, 0.3595, 0.9063], ["O", 0.6538, 0.9749, 0.2032], ["O", 0.3235, 0.1604, 0.8864], ["O", 0.9597, 0.7805, 0.7862], ["O", 0.8718, 0.9223, 0.8795], ["Si", 0.0494, 0.4257, 0.055], ["O", 0.6454, 0.4771, 0.8335], ["O", 0.9411, 0.6919, 0.181], ["O", 0.4518, 0.2602, 0.7463], ["O", 0.5997, 0.3737, 0.6488], ["O", 0.8517, 0.1069, 0.363], ["Si", 0.0757, 0.7197, 0.4645], ["Si", 0.7543, 0.9109, 0.2603], ["Si", 0.4978, 0.2959, 0.6304], ["O", 0.9049, 0.7261, 0.9828], ["O", 0.4656, 0.7187, 0.1219], ["O", 0.9973, 0.5426, 0.0339], ["O", 0.4091, 0.3577, 0.5624], ["O", 0.4449, 0.5475, 0.8807], ["O", 0.7378, 0.2177, 0.9936], ["Si", 0.9088, 0.6338, 0.0692], ["O", 0.4915, 0.8138, 0.3061], ["Si", 0.4096, 0.2531, 0.8675], ["Si", 0.2268, 0.4063, 0.8701], ["O", 0.2344, 0.4908, 0.3298], ["O", 0.5724, 0.6666, 0.7746], ["O", 0.0206, 0.085, 0.9805], ["O", 0.1164, 0.4275, 0.1634], ["O", 0.8251, 0.5836, 0.3756], ["Si", 0.5873, 0.9609, 0.0941], ["Hf", 0.9098, 0.2005, 0.0065], ["O", 0.7926, 0.5868, 0.1079], ["Si", 0.4732, 0.7548, 0.7922], ["Si", 0.0543, 0.7283, 0.2331], ["O", 0.4992, 0.8391, 0.7034], ["Si", 0.1395, 0.3564, 0.6512], ["O", 0.8688, 0.9575, 0.2157], ["O", 0.1285, 0.0334, 0.5443], ["O", 0.4469, 0.9951, 0.5787], ["Si", 0.1117, 0.992, 0.9671], ["O", 0.4848, 0.0692, 0.3903], ["O", 0.1948, 0.342, 0.7644], ["O", 0.5884, 0.6248, 0.2641], ["Si", 0.2863, 0.0653, 0.8091], ["Si", 0.7309, 0.0174, 0.6711], ["O", 0.9905, 0.9573, 0.6852], ["O", 0.8752, 0.2648, 0.6397], ["Hf", 0.7482, 0.6377, 0.2523], ["O", 0.614, 0.0499, 0.0049], ["O", 0.7431, 0.788, 0.2388], ["O", 0.2109, 0.44, 0.5835], ["O", 0.6173, 0.8453, 0.0447], ["Si", 0.34, 0.4669, 0.5766], ["Si", 0.626, 0.169, 0.9737], ["Si", 0.2039, 0.13, 0.5837], ["Hf", 0.4428, 0.9592, 0.2887], ["Si", 0.6889, 0.3993, 0.7377], ["Si", 0.4805, 0.6988, 0.2491], ["O", 0.4706, 0.7912, 0.9169], ["O", 0.4627, 0.9817, 0.1351], ["O", 0.3803, 0.5172, 0.6855], ["O", 0.746, 0.9325, 0.3867], ["Si", 0.9318, 0.5369, 0.4322], ["O", 0.7983, 0.4515, 0.6863], ["O", 0.1083, 0.8282, 0.1808], ["Si", 0.952, 0.8205, 0.9123], ["O", 0.238, 0.5312, 0.8455], ["O", 0.3715, 0.6463, 0.3005], ["O", 0.7949, 0.0985, 0.7446], ["O", 0.5206, 0.1884, 0.5612], ["O", 0.7192, 0.2862, 0.7866], ["Hf", 0.1589, 0.9686, 0.2098], ["O", 0.0801, 0.8238, 0.5409], ["O", 0.1367, 0.3933, 0.9615], ["O", 0.3541, 0.7016, 0.7763], ["O", 0.7458, 0.0544, 0.5504], ["Si", 0.5379, 0.7473, 0.0167], ["O", 0.3133, 0.1389, 0.5076], ["O", 0.0175, 0.4955, 0.3386], ["Si", 0.8991, 0.3902, 0.6211], ["O", 0.1358, 0.6267, 0.2204], ["O", 0.9159, 0.2297, 0.8481], ["O", 0.1995, 0.6729, 0.4397], ["O", 0.058, 0.8738, 0.9616], ["O", 0.6043, 0.0183, 0.7128], ["O", 0.0247, 0.7588, 0.3552]]}, "run_times": ["r²SCAN and HSE06 on the channel's crystal in our DFT code (8 atoms): 40 s on 16 vCPUs (AMD EPYC).", "melt, quench and vibrations of the glass with PET-MAD, 6 runs (114 atoms): 2,569 to 2,647 s each on 4 vCPUs (AMD EPYC).", "r²SCAN relaxation of the glass in our DFT code, 6 runs (114 atoms): 123 to 323 s each on 16 vCPUs (AMD EPYC, Intel Xeon).", "levels of the glass in our DFT code, once with HSE06 and twice with dielectric-dependent PBE0, 6 runs (114 atoms): 223 to 369 s each on 16 vCPUs (AMD EPYC, Intel Xeon).", "melt and quench of the insulator on the channel with PET-MAD, 10 runs (236 atoms): 541 to 1,343 s each on 16 vCPUs (AMD EPYC, Intel Xeon).", "r²SCAN relaxation of the stack in our DFT code, 10 runs (236 atoms): 123 to 351 s each on 16 vCPUs (AMD EPYC, Intel Xeon)."]}